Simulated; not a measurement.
{"formula": "RbSeO2F", "space_group": "P2_1/m", "property": "spin–orbit splittings at the band edges", "method": {"name": "r²SCAN with spin–orbit coupling", "program": "dft", "known_error": "In our tests on 11 semiconductors with no atom heavier than tellurium, r²SCAN's split-off energies were typically 5% under the measured ones (in Carrier and Wei, arXiv:cond-mat/0403409), while its gaps are usually too narrow, and its spin splittings have had only one test against measurement (Sakano et al., arXiv:1205.3005)."}, "notes": ["The bands, and so the gap, were made self-consistent with spin–orbit coupling, with no atom moved.", "The crystal has an inversion, which with time reversal keeps every level twofold, so no band's spins are split.", "Coordinates of k are in the reciprocal axes of the conventional cell.", "The remaining notes are on the crystal's structure and ground state.", "The gap in r²SCAN is typically 20 to 30% too narrow, by our tests."], "structure": {"cell": {"a": 4.665, "b": 6.206, "c": 7.306, "beta": 106.83}, "sites": [["Rb", "2e", 0.1691, 0.25, 0.32], ["Se", "2e", 0.4136, 0.25, 0.8508], ["O", "4f", 0.3432, 0.0372, 0.7118], ["F", "2e", 0.8356, 0.25, 0.9041]], "relaxed_in": "r²SCAN", "starting_structure": "a calculated one, made by putting other elements into a structure from the Materials Project or the Crystallography Open Database and relaxing it with the learned potential PET-OMat"}, "values": {"r²SCAN_gap_without_the_coupling_eV": 3.93, "r²SCAN_gap_with_the_coupling_eV": 3.93, "valence_top_at": "zone-boundary point k = (0.5, 0, −0.5)", "conduction_bottom_at": "zone-boundary point k = (0.5, 0, 0)", "valence_spin_splitting_meV": 0, "valence_spin_splitting_coefficient_α_eV_Å": 0, "conduction_spin_splitting_meV": 0, "conduction_spin_splitting_coefficient_α_eV_Å": 0}, "ground_state": {"method": "r²SCAN", "program": "dft", "energy_above_hull_meV_per_atom": 0, "magnetic_order": "none"}, "notes_on_the_results": {"notes": ["Without the coupling, neither edge is a threefold level that lies clear of the other bands, so no split-off energy is given."]}, "run_times": {"this_property": ["r²SCAN+SOC single point with band energies (10 atoms, 48 k-points, with a search for the band edges over many further k-points): 5 s on 16 vCPUs (AMD EPYC)."]}}